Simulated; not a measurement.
{"formula": "C16H14BN6Tl", "space_group": "P2_1", "property": "electric field gradients and quadrupole couplings", "method": {"name": "r²SCAN+rVV10", "program": "dft", "known_error": "In our tests on 74 crystals, 83 quadrupole couplings of various elements lay typically 10% from the measured ones, and within 25% four times in five, though small ones can be far off."}, "notes": ["The gradients are for atoms at rest. Vzz is the tensor's principal value of largest size. A coupling is the size of eQVzz/h, for the isotope's tabulated quadrupole moment Q (Stone, IAEA, INDC(NDS)-0833, 2021). A site's number counts its element's sites in the structure's order.", "Spin–orbit coupling is left out, which can move the gradients at and beside Tl. In our tests it moved some heavy elements' by next to nothing, and Bi's in Bi₂Se₃ by over half.", "We haven't compared a gradient at Tl with measurement, so the known error doesn't cover it.", "Our tests had no ²H, and no ¹⁴N in a molecule. Where water or a CH₃, NH₃ or NH₄ group turns, a measured coupling is an average, and can be far smaller.", "The remaining notes are on the crystal's structure and ground state.", "The gap in r²SCAN+rVV10 is typically 20 to 30% too narrow, by our tests."], "caution": "Some of these results are doubtful; see the notes after them.", "structure": {"cell": {"a": 10.396, "b": 6.347, "c": 12.059, "beta": 98.89}, "sites": [["Tl", "2a", 0.2369, 0.0019, 0.2557], ["B", "2a", 0.4909, 0.2337, 0.7918], ["C", "2a", 0.0388, 0.2977, 0.9064], ["C", "2a", 0.0506, 0.525, 0.2033], ["C", "2a", 0.0522, 0.8927, 0.8364], ["C", "2a", 0.0763, 0.6755, 0.5745], ["C", "2a", 0.1443, 0.1768, 0.9521], ["C", "2a", 0.143, 0.3529, 0.6432], ["C", "2a", 0.152, 0.9671, 0.9181], ["C", "2a", 0.1648, 0.6751, 0.4996], ["C", "2a", 0.2349, 0.3377, 0.5718], ["C", "2a", 0.2479, 0.5022, 0.4971], ["C", "2a", 0.2574, 0.8317, 0.9688], ["C", "2a", 0.3066, 0.6452, 0.9284], ["C", "2a", 0.3455, 0.4923, 0.4228], ["C", "2a", 0.4053, 0.5851, 0.0128], ["C", "2a", 0.4429, 0.3387, 0.4212], ["C", "2a", 0.4871, 0.9075, 0.6602], ["N", "2a", 0.059, 0.7242, 0.1689], ["N", "2a", 0.0636, 0.5181, 0.6459], ["N", "2a", 0.3229, 0.8794, 0.0708], ["N", "2a", 0.3571, 0.6435, 0.3464], ["N", "2a", 0.4123, 0.7272, 0.0968], ["N", "2a", 0.4598, 0.5899, 0.2969], ["H", "2a", 0.0124, 0.8102, 0.5777], ["H", "2a", 0.0322, 0.4613, 0.9312], ["H", "2a", 0.0532, 0.7331, 0.8043], ["H", "2a", 0.1308, 0.47, 0.265], ["H", "2a", 0.133, 0.2259, 0.7016], ["H", "2a", 0.1686, 0.809, 0.4446], ["H", "2a", 0.2211, 0.2455, 0.0121], ["H", "2a", 0.2775, 0.568, 0.8488], ["H", "2a", 0.2966, 0.1996, 0.5755], ["H", "2a", 0.3868, 0.1655, 0.8082], ["H", "2a", 0.4042, 0.84, 0.6912], ["H", "2a", 0.4606, 0.1992, 0.4722], ["H", "2a", 0.4717, 0.4537, 0.0187], ["H", "2a", 0.4861, 0.4139, 0.7578]], "relaxed_in": "r²SCAN+rVV10", "starting_structure": "a measured one from the Crystallography Open Database"}, "values": {"sites": {"Tl": {"Vzz_1e21_V_per_m2": -17.3, "asymmetry": 0.39}, "B": {"Vzz_1e21_V_per_m2": -1.61, "asymmetry": 0.68, "Vzz_axis": "at 32° to the line to its nearest atom, an H", "isotope": "11B", "quadrupole_coupling_size_MHz": 1.58, "highest_NQR_line_MHz": 0.849}, "C1": {"Vzz_1e21_V_per_m2": 3.01, "asymmetry": 0.65}, "C2": {"Vzz_1e21_V_per_m2": 3.03, "asymmetry": 0.67}, "C3": {"Vzz_1e21_V_per_m2": 2.82, "asymmetry": 0.1}, "C4": {"Vzz_1e21_V_per_m2": 3.04, "asymmetry": 0.54}, "C5": {"Vzz_1e21_V_per_m2": 2.78, "asymmetry": 0.09}, "C6": {"Vzz_1e21_V_per_m2": 3.09, "asymmetry": 0.56}, "C7": {"Vzz_1e21_V_per_m2": 3.58, "asymmetry": 0.23}, "C8": {"Vzz_1e21_V_per_m2": 2.62, "asymmetry": 0.16}, "C9": {"Vzz_1e21_V_per_m2": 2.71, "asymmetry": 0.16}, "C10": {"Vzz_1e21_V_per_m2": 3.41, "asymmetry": 0.29}, "C11": {"Vzz_1e21_V_per_m2": -1.36, "asymmetry": 0.79}, "C12": {"Vzz_1e21_V_per_m2": 1.55, "asymmetry": 0.28}, "C13": {"Vzz_1e21_V_per_m2": -1.4, "asymmetry": 0.7}, "C14": {"Vzz_1e21_V_per_m2": -2.36, "asymmetry": 0.38}, "C15": {"Vzz_1e21_V_per_m2": 1.63, "asymmetry": 0.28}, "C16": {"Vzz_1e21_V_per_m2": -2.29, "asymmetry": 0.35}, "N1": {"Vzz_1e21_V_per_m2": -8.03, "asymmetry": 0.21, "isotope": "14N", "quadrupole_coupling_size_MHz": 3.97, "highest_NQR_line_MHz": 3.18}, "N2": {"Vzz_1e21_V_per_m2": -9.28, "asymmetry": 0.28, "isotope": "14N", "quadrupole_coupling_size_MHz": 4.59, "highest_NQR_line_MHz": 3.76}, "N3": {"Vzz_1e21_V_per_m2": -7.18, "asymmetry": 0.93, "isotope": "14N", "quadrupole_coupling_size_MHz": 3.55, "highest_NQR_line_MHz": 3.49}, "N4": {"Vzz_1e21_V_per_m2": 6.95, "asymmetry": 1.0, "isotope": "14N", "quadrupole_coupling_size_MHz": 3.44, "highest_NQR_line_MHz": 3.43}, "N5": {"Vzz_1e21_V_per_m2": 5.68, "asymmetry": 0.07, "isotope": "14N", "quadrupole_coupling_size_MHz": 2.81, "highest_NQR_line_MHz": 2.16}, "N6": {"Vzz_1e21_V_per_m2": 5.74, "asymmetry": 0.11, "isotope": "14N", "quadrupole_coupling_size_MHz": 2.84, "highest_NQR_line_MHz": 2.2}, "H1": {"Vzz_1e21_V_per_m2": 2.79, "asymmetry": 0.07, "isotope": "2H", "quadrupole_coupling_size_MHz": 0.193, "highest_NQR_line_MHz": 0.148}, "H2": {"Vzz_1e21_V_per_m2": 2.8, "asymmetry": 0.07, "isotope": "2H", "quadrupole_coupling_size_MHz": 0.193, "highest_NQR_line_MHz": 0.148}, "H3": {"Vzz_1e21_V_per_m2": 2.73, "asymmetry": 0.06, "isotope": "2H", "quadrupole_coupling_size_MHz": 0.189, "highest_NQR_line_MHz": 0.145}, "H4": {"Vzz_1e21_V_per_m2": 2.79, "asymmetry": 0.07, "isotope": "2H", "quadrupole_coupling_size_MHz": 0.193, "highest_NQR_line_MHz": 0.148}, "H5": {"Vzz_1e21_V_per_m2": 2.81, "asymmetry": 0.07, "isotope": "2H", "quadrupole_coupling_size_MHz": 0.194, "highest_NQR_line_MHz": 0.149}, "H6": {"Vzz_1e21_V_per_m2": 2.92, "asymmetry": 0.06, "isotope": "2H", "quadrupole_coupling_size_MHz": 0.202, "highest_NQR_line_MHz": 0.155}, "H7": {"Vzz_1e21_V_per_m2": 2.87, "asymmetry": 0.05, "isotope": "2H", "quadrupole_coupling_size_MHz": 0.198, "highest_NQR_line_MHz": 0.151}, "H8": {"Vzz_1e21_V_per_m2": 2.99, "asymmetry": 0.06, "isotope": "2H", "quadrupole_coupling_size_MHz": 0.206, "highest_NQR_line_MHz": 0.158}, "H9": {"Vzz_1e21_V_per_m2": 2.88, "asymmetry": 0.07, "isotope": "2H", "quadrupole_coupling_size_MHz": 0.199, "highest_NQR_line_MHz": 0.153}, "H10": {"Vzz_1e21_V_per_m2": 1.83, "asymmetry": 0.06, "isotope": "2H", "quadrupole_coupling_size_MHz": 0.126, "highest_NQR_line_MHz": 0.097}, "H11": {"Vzz_1e21_V_per_m2": 2.95, "asymmetry": 0.07, "isotope": "2H", "quadrupole_coupling_size_MHz": 0.204, "highest_NQR_line_MHz": 0.156}, "H12": {"Vzz_1e21_V_per_m2": 2.99, "asymmetry": 0.07, "isotope": "2H", "quadrupole_coupling_size_MHz": 0.207, "highest_NQR_line_MHz": 0.159}, "H13": {"Vzz_1e21_V_per_m2": 2.95, "asymmetry": 0.08, "isotope": "2H", "quadrupole_coupling_size_MHz": 0.204, "highest_NQR_line_MHz": 0.157}, "H14": {"Vzz_1e21_V_per_m2": 1.8, "asymmetry": 0.03, "isotope": "2H", "quadrupole_coupling_size_MHz": 0.125, "highest_NQR_line_MHz": 0.094}}}, "ground_state": {"method": "r²SCAN+rVV10", "program": "dft", "energy_above_hull_meV_per_atom": 259, "magnetic_order": "none"}, "notes_on_the_results": {"notes": ["By Löwdin's projections, B's p orbital along the axis of Vzz holds 1.01 electrons, and the two across it 0.66 each on average. These counts move charge from anions to cations, so they compare only between sites with like neighbours, and to about 0.03 electron. In our tests such counts followed large changes of a gradient, but not always those of about 10%.", "Where the asymmetry is near 1, Vzz's sign and axis say little."]}, "run_times": {"this_property": ["r²SCAN+rVV10 single point with electric field gradients (76 atoms, 48 k-points): 39 s on 16 vCPUs (AMD EPYC).", "r²SCAN+rVV10 single point (76 atoms, 48 k-points): 62 s on 16 vCPUs (AMD EPYC).", "Together these used 27 vCPU-minutes."]}}